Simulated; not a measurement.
{"formula": "RbPuGeSe3", "space_group": "P2_1/m", "property": "magnetic ground state among collinear orders", "method": {"name": "r²SCAN+rVV10", "program": "dft", "known_error": "On compounds of Ce, Yb and the actinides in our tests, it told rightly whether a magnet has a net moment or is an antiferromagnet in 29 of 41, and gave moments to 30 of 43 that have no magnetic order."}, "notes": ["The moments are spins alone, and a site's is that within a sphere whose radius is about 0.4 of its atom's shortest bond.", "A label such as Se1 counts that element's sites, in the structure's order.", "The values with spin–orbit coupling rest on a further run, with no atom moved and the spins started along c. All the others leave it out. A small change in an actinide's spin doesn't show that the coupling matters little.", "A partly filled 5f shell has several states in r²SCAN, and a calculation can end in one that is up to 0.1 eV per atom above the lowest, with another gap and another ranking of the magnetic orders.", "The moments on plutonium are the spins alone, without the orbital moment, which opposes the spin and is usually as large or larger. The real moments on plutonium, and their order, may be quite different, or they may vanish. With five 5f electrons plutonium's real moment is about 1 μB at most, and with six it is zero, so a larger spin here doesn't mean a larger real moment.", "r²SCAN puts the filled 5f levels of plutonium too high and the empty ones too low, so the real gap may be much wider than r²SCAN's.", "The ground state's two gaps alone don't show whether spin–orbit coupling has inverted the bands.", "With spin–orbit coupling a gap in r²SCAN+rVV10 is usually too narrow, unless the bands are inverted, so it needn't be nearer the real one than the gap without."], "caution": "Some of these results are doubtful; see the notes after them.", "values": {"magnetic_order": "ferromagnetic", "kind_of_order_is_decided_in_this_method": false, "net_moment_μB_per_formula_unit": 5.0, "magnetisation_T": 0.31, "site_moments_μB": {"Pu": 4.8, "Se1": -0.04, "Se2": -0.07}, "with_spin_orbit": {"sizes_of_spin_moments_μB": {"Pu": 4.63}, "net_spin_moment_μB_per_formula_unit": 4.86}, "without_it_on_the_same_k_points": {"sizes_of_spin_moments_μB": {"Pu": 4.8}, "net_spin_moment_μB_per_formula_unit": 5.0}, "list_of_orders_from_another_structure_or_filling": [{"order": "spins opposed in all of the Pu–Pu pairs at 4.11 Å, half at 4.16 Å, half at 8.34 Å and half at 8.44 Å", "energy_meV_per_magnetic_atom": -13.6}, {"order": "spins opposed in none of the Pu–Pu pairs at 4.11 Å, all at 4.16 Å, none at 8.34 Å and all at 8.44 Å", "energy_meV_per_magnetic_atom": -10.4}, {"order": "spins opposed in none of the Pu–Pu pairs at 4.11 Å, none at 4.16 Å, none at 8.34 Å and all at 8.44 Å", "energy_meV_per_magnetic_atom": -0.1}, {"order": "spins opposed in none of the Pu–Pu pairs at 4.11 Å, none at 4.16 Å, all at 8.34 Å and all at 8.44 Å", "energy_meV_per_magnetic_atom": 0.0}, {"order": "parallel spins", "energy_meV_per_magnetic_atom": 0}]}, "structure": {"cell": {"a": 8.746, "b": 4.067, "c": 11.242, "beta": 108.07}, "sites": [["Rb", "2e", 0.2428, 0.25, 0.287], ["Pu", "2e", 0.6445, 0.25, 0.1582], ["Ge", "2e", 0.1247, 0.25, 0.5574], ["Se", "2e", 0.1004, 0.25, 0.768], ["Se", "2e", 0.6014, 0.25, 0.8923], ["Se", "2e", 0.6759, 0.25, 0.4276]], "relaxed_in": "r²SCAN+rVV10", "starting_structure": "a calculated one from the Alexandria database"}, "ground_state": {"method": "r²SCAN+rVV10", "program": "dft", "energy_above_hull_meV_per_atom": 47}, "notes_on_the_results": {"notes": ["By their coarse meshes of k-points, the list's energies can be several meV off.", "The runs in the list of orders had another structure, spin state or filling of the orbitals than the ground state, so their energies don't measure the coupling of its spins.", "The magnetic order is undecided, since the lowest states are too close to rank with confidence. One of them has opposed spins and no net moment, and the values are for another.", "This is the lowest state found from nine collinear starts. The list's distances and energies, per Pu, are from rougher runs with fewer k-points, on the structure to which parallel spins first relaxed. With the two compared states relaxed and with the full k-points, the best other state (spins opposed in none of the pairs at 4.11 Å, all at 4.16 Å, all at 8.34 Å and all at 8.44 Å) lies 0.3 meV per Pu higher. The gap depends on the order: in r²SCAN+rVV10 and on the same k-points, another state, with opposed spins and no net moment, has a gap that is 0.07 eV wider. The list leaves out further states, from 0.0 up.", "Parallel spins gain 31 meV per Pu in another structure, to which an opposed order led, and the comparison allows for that. Much of that gain may come from another filling of the f orbitals, and not from the atoms' moves."]}}